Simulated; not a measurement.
{"formula": "PtP2", "space_group": "Pa-3", "property": "point defect", "of": {"defect": "As on P's site"}, "method": {"name": "HSE06 supercell at one k-point, with the atoms held where r²SCAN left them after a search in PBEsol, and corrected for its size", "program": "VASP 6.6.1, with our DFT code for the band gap and the permittivities, and pydefect 0.10.1 for the correction", "known_error": "This sort of defect wasn't checked systematically, but donors' levels deeper than 0.1 eV were 0.3 eV from measured ones on average, and anion vacancies' 0.5 eV."}, "notes": ["VASP then ran HSE06 on one of the defect's structures and on the perfect cell, with the atoms held. Those are the states that were stable in r²SCAN or might become so, and the hybrid hasn't tested any other charge. The valence-band top is the perfect cell's highest level, moved by r²SCAN's step from its k-point to the true top, and the gap of 1.7 eV is HSE06's by our DFT code. These values leave out spin–orbit coupling, which hardly changes the ground state's gap.", "An electron that might trap itself beside it wasn't sought. Only the nearest neighbours are listed, so longer bonds may be left out.", "The remaining notes are on the crystal's structure and ground state.", "The gap in r²SCAN is typically 20 to 30% too narrow, by our tests."], "caution": "The crystal's structure or ground state is in some doubt; see the notes after the results.", "structure": {"cell": {"a": 5.725}, "sites": [["Pt", "4a", 0, 0, 0], ["P", "8c", 0.39, 0.39, 0.39]], "relaxed_in": "r²SCAN", "starting_structure": "a measured one from the Crystallography Open Database"}, "values": {"host_band_gap_eV": 1.68, "stable_charges": [0], "transition_levels": []}, "ground_state": {"method": "r²SCAN", "program": "our DFT code", "energy_above_hull_meV_per_atom": 0, "magnetic_order": "none"}, "notes_on_the_results": {"notes": ["Charges from +2 to −2 were calculated, in a supercell of 48 atoms whose images lie 9.9 Å apart. There, at one mean-value k-point, away from Γ, VASP relaxed 15 defect structures with PBEsol, and then, with r²SCAN, the best at each charge that the defect held. A relaxation stops, often at its first step in the second functional, once it is predicted to gain under 4 meV more in the first or 8 meV in the second, and that gain is counted. One that runs out of steps may have up to 50 meV left. The size correction (after Kumagai and Oba) uses a static permittivity of 19.9.", "The defect is neutral at every Fermi level, with no level found in the gap. No positive state was found to be stable in the gap. No negative state was found to be stable in the gap.", "Counting from the valence-band top, the study from r²SCAN's energies, in the same gap, has no level in the gap.", "At a charge of 0, it has 1 P at 2.27 Å and 3 Pt at 2.46 Å, where P had 1 P at 2.18 Å and 3 Pt at 2.40 Å.", "The remaining notes are on the crystal's structure and ground state.", "Learned potentials relaxed some other structures of this formula and put them higher, and DFT didn't calculate them, so one may still be lower."]}, "run_times": {"this_property": ["Our DFT code, r²SCAN single point (12 atoms, 54 k-points): 6 s on 4 vCPUs (AMD EPYC).", "Our DFT code, HSE06 single point with band energies (12 atoms, 5×5×5 k-mesh, bands at 4 k-points): 63 s on 16 vCPUs (AMD EPYC).", "Our DFT code, r²SCAN single point with band energies (12 atoms, 5×5×5 k-mesh, bands at 4 k-points): 5 s on 4 vCPUs (AMD EPYC).", "Our DFT code, r²SCAN DFPT Γ-point phonons, permittivity and Born charges with their ground state (12 atoms, 5×5×5 k-mesh, 8×8×8 k-mesh for the density and further k-points of its own for the field's response): 48 s on 16 vCPUs (AMD EPYC).", "pydefect, finite-size charge corrections, 12 runs: 2 s each on 4 vCPUs (Intel Xeon), summing to 24 s.", "Its runs, timed or not, include those on the perfect crystal, and the semilocal search for the defect's structures."]}}